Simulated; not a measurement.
{"series": "dissociative adsorption, as the face changes (reaction: AsH₃(g) → AsH₂* + H*; crystal: InAs; cover of the other sites: none)", "what_changes": "the face", "about": "These values are gathered from the members' own records, and the series may have further members that aren't given here. A pair of members is compared in the methods that have both. The methods disagree on it if two put it in opposite orders, each by more than any stated margin, and it's otherwise too close to tell if one is within that margin. Signs are counted likewise. A percentage is null where the mean size is within the margin. Agreement between methods doesn't show that they're right.", "quantities": [{"quantity": "the barrier from the lowest earlier minimum on the surface to the saddle, in eV"}, {"quantity": "the largest rise on the whole way from the reactants to the products, any desorption included, in eV"}, {"quantity": "the saddle's energy from the gas, in eV", "methods_and_checks": ["Plane-wave PAW DFT on slabs in the DFT code, with no zero-point terms. A learned potential proposed the structures, r²SCAN+rVV10 converged them, and any other method is a single point on those. This sort of step missed our check against measurements. Against 3 measured activation energies of hydrides' and HCl's sticking on Si(001) and Ge(001), with zero-point terms added and the lowest of our mechanisms for each, r²SCAN+rVV10 was off by 0.33 eV on average (98% of their mean size), and too low in each. On the same structures the error was 0.26 eV (77%) in HSE06-D3(BJ), 0.21 eV (62%) in rev-vdW-DF2, 0.19 eV (57%) in RPBE. An apparent activation energy of sticking is only a rough measure of the saddle's energy from the gas. RPBE has no dispersion term, so can put a state that dispersion binds, as it does a large adsorbed molecule, far too high. The methods' agreement is therefore also counted without it."], "members": [{"member": "(001)-β2(2×4), at the two atoms of one dimer (bare As and bare As)", "note": "Its own record lists a doubt. Its barrier is out of a deeper well, in which a bond has already changed. ", "r²SCAN+rVV10": 0.63, "HSE06-D3(BJ)": 0.55, "rev-vdW-DF2": 0.69, "RPBE": 1.11}, {"member": "(110), at two bonded surface atoms (bare In and bare As)", "r²SCAN+rVV10": 0.6, "HSE06-D3(BJ)": 0.49, "rev-vdW-DF2": 0.7, "RPBE": 1.13, "ωB97M-V": 0.9}, {"member": "(111)B-2×2, at two atoms of one trimer (bare As and bare As)", "note": "Its own record lists a doubt. ", "r²SCAN+rVV10": 1.61, "HSE06-D3(BJ)": 1.57, "rev-vdW-DF2": 1.5, "RPBE": 1.78}], "agreement": {"margin": 0.03, "all methods but RPBE": {"on_each_member's_sign": {"agree": 3, "disagree": 0}, "on_each_pair's_order": {"agree": 2, "disagree": 0, "too_close_to_tell": 1}}, "all methods": {"on_each_member's_sign": {"agree": 3, "disagree": 0}, "on_each_pair's_order": {"agree": 2, "disagree": 0, "too_close_to_tell": 1}}, "HSE06-D3(BJ) against r²SCAN+rVV10": {"on_each_member's_sign": {"agree": 3, "disagree": 0}, "on_each_pair's_order": {"agree": 2, "disagree": 0, "too_close_to_tell": 1}, "mean_difference": -0.0767, "mean_absolute_difference_as_percent_of_the_mean_size": 8.1, "mean_absolute_difference_in_changes_between_members_as_percent_of_their_mean_size": 6.9}, "rev-vdW-DF2 against r²SCAN+rVV10": {"on_each_member's_sign": {"agree": 3, "disagree": 0}, "on_each_pair's_order": {"agree": 2, "disagree": 0, "too_close_to_tell": 1}, "mean_difference": 0.0167, "mean_absolute_difference_as_percent_of_the_mean_size": 9.5, "mean_absolute_difference_in_changes_between_members_as_percent_of_their_mean_size": 20.8}, "RPBE against r²SCAN+rVV10": {"on_each_member's_sign": {"agree": 3, "disagree": 0}, "on_each_pair's_order": {"agree": 2, "disagree": 0, "too_close_to_tell": 1}, "mean_difference": 0.393, "mean_absolute_difference_as_percent_of_the_mean_size": 41.5, "mean_absolute_difference_in_changes_between_members_as_percent_of_their_mean_size": 35.6}}}, {"quantity": "the adsorption energy, in eV", "methods_and_checks": ["Plane-wave PAW DFT on slabs in the DFT code, with no zero-point terms. A learned potential proposed the structures, r²SCAN+rVV10 converged them, and any other method is a single point on those. This sort of step missed our check against measurements. Against 3 measured activation energies of hydrides' and HCl's sticking on Si(001) and Ge(001), with zero-point terms added and the lowest of our mechanisms for each, r²SCAN+rVV10 was off by 0.33 eV on average (98% of their mean size), and too low in each. On the same structures the error was 0.26 eV (77%) in HSE06-D3(BJ), 0.21 eV (62%) in rev-vdW-DF2, 0.19 eV (57%) in RPBE. An apparent activation energy of sticking is only a rough measure of the saddle's energy from the gas. RPBE has no dispersion term, so can put a state that dispersion binds, as it does a large adsorbed molecule, far too high. The methods' agreement is therefore also counted without it."], "members": [{"member": "(001)-β2(2×4), at the two atoms of one dimer (bare As and bare As)", "note": "Its own record lists a doubt. Its barrier is out of a deeper well, in which a bond has already changed. ", "r²SCAN+rVV10": -0.55, "HSE06-D3(BJ)": -0.71, "rev-vdW-DF2": -0.4, "RPBE": 0.0}, {"member": "(110), at two bonded surface atoms (bare In and bare As)", "r²SCAN+rVV10": -0.59, "HSE06-D3(BJ)": -0.75, "rev-vdW-DF2": -0.45, "RPBE": -0.03, "ωB97M-V": -0.62}, {"member": "(111)B-2×2, at two atoms of one trimer (bare As and bare As)", "note": "Its own record lists a doubt. ", "r²SCAN+rVV10": -0.28, "HSE06-D3(BJ)": -0.44, "rev-vdW-DF2": -0.24, "RPBE": 0.18}], "agreement": {"margin": 0.03, "all methods but RPBE": {"on_each_member's_sign": {"agree": 3, "disagree": 0}, "on_each_pair's_order": {"agree": 3, "disagree": 0}}, "all methods": {"on_each_member's_sign": {"agree": 0, "disagree": 1, "too_close_to_tell": 2}, "on_each_pair's_order": {"agree": 2, "disagree": 0, "too_close_to_tell": 1}}, "HSE06-D3(BJ) against r²SCAN+rVV10": {"on_each_member's_sign": {"agree": 3, "disagree": 0}, "on_each_pair's_order": {"agree": 3, "disagree": 0}, "mean_difference": -0.16, "mean_absolute_difference_as_percent_of_the_mean_size": 33.8, "mean_absolute_difference_in_changes_between_members_as_percent_of_their_mean_size": 0.0}, "rev-vdW-DF2 against r²SCAN+rVV10": {"on_each_member's_sign": {"agree": 3, "disagree": 0}, "on_each_pair's_order": {"agree": 3, "disagree": 0}, "mean_difference": 0.11, "mean_absolute_difference_as_percent_of_the_mean_size": 23.2, "mean_absolute_difference_in_changes_between_members_as_percent_of_their_mean_size": 35.5}, "RPBE against r²SCAN+rVV10": {"on_each_member's_sign": {"agree": 0, "disagree": 1, "too_close_to_tell": 2}, "on_each_pair's_order": {"agree": 2, "disagree": 0, "too_close_to_tell": 1}, "mean_difference": 0.523, "mean_absolute_difference_as_percent_of_the_mean_size": 110.6, "mean_absolute_difference_in_changes_between_members_as_percent_of_their_mean_size": 32.3}}}, {"quantity": "the reaction energy, in eV", "methods_and_checks": ["Plane-wave PAW DFT on slabs in the DFT code, with no zero-point terms. A learned potential proposed the structures, r²SCAN+rVV10 converged them, and any other method is a single point on those. This sort of step missed our check against measurements. Against 3 measured activation energies of hydrides' and HCl's sticking on Si(001) and Ge(001), with zero-point terms added and the lowest of our mechanisms for each, r²SCAN+rVV10 was off by 0.33 eV on average (98% of their mean size), and too low in each. On the same structures the error was 0.26 eV (77%) in HSE06-D3(BJ), 0.21 eV (62%) in rev-vdW-DF2, 0.19 eV (57%) in RPBE. An apparent activation energy of sticking is only a rough measure of the saddle's energy from the gas. RPBE has no dispersion term, so can put a state that dispersion binds, as it does a large adsorbed molecule, far too high. The methods' agreement is therefore also counted without it."], "members": [{"member": "(001)-β2(2×4), at the two atoms of one dimer (bare As and bare As)", "note": "Its own record lists a doubt. Its barrier is out of a deeper well, in which a bond has already changed. ", "r²SCAN+rVV10": -0.71, "HSE06-D3(BJ)": -0.92, "rev-vdW-DF2": -0.54, "RPBE": -0.04}, {"member": "(110), at two bonded surface atoms (bare In and bare As)", "r²SCAN+rVV10": -0.69, "HSE06-D3(BJ)": -0.87, "rev-vdW-DF2": -0.56, "RPBE": -0.14, "ωB97M-V": -0.72}, {"member": "(111)B-2×2, at two atoms of one trimer (bare As and bare As)", "note": "Its own record lists a doubt. ", "r²SCAN+rVV10": -0.36, "HSE06-D3(BJ)": -0.58, "rev-vdW-DF2": -0.29, "RPBE": 0.18}], "agreement": {"margin": 0.03, "all methods but RPBE": {"on_each_member's_sign": {"agree": 3, "disagree": 0}, "on_each_pair's_order": {"agree": 2, "disagree": 0, "too_close_to_tell": 1}}, "all methods": {"on_each_member's_sign": {"agree": 2, "disagree": 1}, "on_each_pair's_order": {"agree": 2, "disagree": 1}}, "HSE06-D3(BJ) against r²SCAN+rVV10": {"on_each_member's_sign": {"agree": 3, "disagree": 0}, "on_each_pair's_order": {"agree": 2, "disagree": 0, "too_close_to_tell": 1}, "mean_difference": -0.203, "mean_absolute_difference_as_percent_of_the_mean_size": 34.7, "mean_absolute_difference_in_changes_between_members_as_percent_of_their_mean_size": 11.4}, "rev-vdW-DF2 against r²SCAN+rVV10": {"on_each_member's_sign": {"agree": 3, "disagree": 0}, "on_each_pair's_order": {"agree": 2, "disagree": 0, "too_close_to_tell": 1}, "mean_difference": 0.123, "mean_absolute_difference_as_percent_of_the_mean_size": 21.0, "mean_absolute_difference_in_changes_between_members_as_percent_of_their_mean_size": 28.6}, "RPBE against r²SCAN+rVV10": {"on_each_member's_sign": {"agree": 2, "disagree": 1}, "on_each_pair's_order": {"agree": 2, "disagree": 0, "too_close_to_tell": 1}, "mean_difference": 0.587, "mean_absolute_difference_as_percent_of_the_mean_size": 100.0, "mean_absolute_difference_in_changes_between_members_as_percent_of_their_mean_size": 37.1}}}]}